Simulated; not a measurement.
{"formula": "Y2Ag3SnTe6", "space_group": "C2/m", "property": "Bader charges", "method": {"name": "r²SCAN+rVV10, with Bader's analysis of the density", "program": "our DFT code", "known_error": "In our tests on over 100 crystals, our DFT code's and VASP's mean charges of an element differed by 0.01 e in the median, and by about 0.3 e at most, in perchlorates, where our DFT code's match a calculation with all the electrons."}, "notes": ["Sites are numbered by element in the order of the structure's list, and are given only where an element's atoms differ by 0.05 e or more.", "A Bader charge is not an oxidation state: in a salt it's usually smaller, and in an alloy it also counts how the atoms share the space.", "Our own script averages the atoms' charges, and gives any maximum of the density on a bond between two like atoms of a non-metal or metalloid to those atoms.", "Electrons between the atoms, as in an electride, count as an atom's unless the density has a maximum there.", "The values leave out spin–orbit coupling."], "values": {"mean_charges_e": {"Ag": 0.25, "Y": 1.84, "Sn": 0.77, "Te": -0.87}, "charges_of_unlike_sites_e": {"Te1": -0.89, "Te2": -1.03, "Te3": -0.67}, "mean_basin_volumes_Å3": {"Ag": 21.2, "Y": 16.4, "Sn": 23.6, "Te": 37.1}}, "structure": {"cell": {"a": 19.376, "b": 4.287, "c": 8.409, "beta": 100.97}, "sites": [["Ag", "2a", 0, 0, 0], ["Ag", "4i", 0.3098, 0, 0.6824], ["Y", "4i", 0.3275, 0, 0.1802], ["Sn", "2c", 0, 0, 0.5], ["Te", "4i", 0.1614, 0, 0.5553], ["Te", "4i", 0.1653, 0, 0.0787], ["Te", "4i", 0.4929, 0, 0.2351]], "relaxed_in": "r²SCAN+rVV10", "starting_structure": "a calculated one from the Alexandria database"}, "ground_state": {"method": "r²SCAN+rVV10", "program": "our DFT code", "energy_above_hull_meV_per_atom": 65, "magnetic_order": "none"}, "run_times": {"this_property": ["Our DFT code, r²SCAN+rVV10 single point with Bader charges (12 atoms, 288 k-points): 15 s on 16 vCPUs (AMD EPYC)."]}}